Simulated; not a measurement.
{"formula": "SrRu2B2", "space_group": "I4/mmm", "property": "optical response and colour of a metal", "method": {"name": "r²SCAN", "program": "dft", "known_error": "In our tests on 21 metals, its reflectance near 633 nm missed the measured one by 4 percentage points in the median, but by 19 to 28 in copper, TiN and AuAl₂, and in an earlier test by 38 in VN."}, "notes": ["The spectrum is that of independent particles, without local fields or spin–orbit coupling. The free electrons' damping isn't calculated, but taken as 0.1 eV. The transitions between bands are smeared by 0.1 eV, and their lifetimes, which would smooth peaks and dips, are left out.", "A reflectance is a flat surface's at normal incidence, and the colour is that of its mirror reflection in daylight. They and ε are means over polarisations. The film is free-standing and has that mean ε, and the sunlight is AM1.5G. The sphere is far smaller than the wavelength, and a value for a range is a mean over photon energy.", "The lowest plasmon is taken as the first energy at which ε₁ rises through zero with an ε₂ under 2, or under 5 if that zero is sharp. The strongest peak of energy loss can lie far higher. Over 8 eV ε₁ often grazes zero, so the plasmon can be many eV wide, and another zero could have counted. Its energy hasn't been tested against measurement."], "structure": {"cell": {"a": 4.007, "c": 10.434}, "sites": [["Sr", "2a", 0, 0, 0], ["Ru", "4d", 0, 0.5, 0.25], ["B", "4e", 0, 0, 0.3068]], "relaxed_in": "r²SCAN", "starting_structure": "a calculated one, made by putting other elements into a structure from the Materials Project or the Crystallography Open Database and relaxing it with the learned potential PET-OMat"}, "values": {"unscreened_plasma_energy_of_free_electrons_eV": 2.51, "least_unscreened_plasma_energy_over_polarisations_eV": 1.06, "polarisation_of_plasmon_and_onset": "across c", "lowest_plasmon_eV": 13.87, "interband_onset_eV": null, "reflectance_percent": {"450 nm": 34, "550 nm": 37, "633 nm": 35, "650 nm": 35}, "permittivity_at_633_nm": {"ε1": 7.7, "ε2": 8.3}, "interband_ε2": {"0.5 eV": 28, "0.75 eV": 13, "1 eV": 8.5, "1.25 eV": 6.5, "1.5 eV": 7.9, "2 eV": 8.2, "3 eV": 8.9, "5 eV": 8.1}, "colour_CIELAB": {"L*": 67, "a*": -3, "b*": 2, "C*": 3}, "sunlight_absorbed_by_an_opaque_piece_percent": 62, "daylight_through_a_10_nm_film_percent": 42, "width_of_hyperbolic_range_eV": 0.0, "absorption_of_a_small_sphere_in_water_um2_per_um3": {"400 to 700 nm": 13, "700 to 1350 nm": 6.2}, "mean_interband_ε2_from_800_to_2500_nm": 11}, "ground_state": {"method": "r²SCAN", "program": "dft", "energy_above_hull_meV_per_atom": 0, "magnetic_order": "none"}, "notes_on_the_results": {"notes": ["The free electrons' plasma energy is 2.51 eV (3.0 across c and 1.1 along c). The plasmon is given for light polarised across c, where the crystal conducts best. That polarisation's ε₁ first rises through zero at 1.12 eV, but with an ε₂ of 11 that is too damped to count as a plasmon. The lowest zero that is sharp, or has little loss, is the plasmon at 13.87 eV.", "Up to 8 eV, the mean ε₂ of the transitions between bands has local peaks of 9.7 at 2.3 eV and 11 at 5.5 eV. For light polarised across c, the ε₂ of the transitions between bands is already over 1 at 0.3 eV, the lowest energy that is looked at, so no onset is given. A clear window, in which it stays under 1 just above the plasmon, is looked for only where the plasmon lies under 5 eV.", "At 633 nm, depending on the polarisation, it reflects 37% across c and 31% along c, a contrast of 5 points by the unrounded values.", "Between 0.5 and 5 eV, a small sphere of it in water absorbs with its most prominent peak at 1.17 eV, where its cross-section for each volume is 7.0 μm² per μm³ and ε is 1.1 + 10i for the polarisation that absorbs most. By 5 eV that cross-section has risen further, to 32. The sphere's plasmon needs ε₁ near −3.5 and a small ε₂.", "From 5.55 eV to 7.18 eV, ε₁ is negative for one polarisation and positive for another, and that is the widest of several such stretches. But to count as hyperbolic it has to be larger in size than ε₂ in both, and no such range is 0.05 eV wide. Within that stretch it comes nearest at 5.88 eV, where ε is −3.9 + 8.7i across c and 3.1 + 4.6i along c."]}, "run_times": {"this_property": ["r²SCAN single point with independent-particle optics (5 atoms, 864 k-points, 41 empty bands): 4.2 min on 4 vCPUs (AMD EPYC)."]}}